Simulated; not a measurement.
{"material": "amorphous SiO₂/largely crystalline HfO₂ with an oxide layer of 75% Mg and 25% Pr", "family": "dipole layers between amorphous silica and largely crystalline hafnia", "design": {"dopant": "Mg", "codopant": "Pr", "share": 25}, "added_cations_1e14_per_cm2": {"Mg": 5.44, "Pr": 1.81}, "method": "Learned potentials made this structure. NEP89 quenched the two films, and PET-MAD relaxed them, and then, with every mass set to 25 u, melted the middle of the stack at 5000 K, held it at 3200 K for 4.5 ps, cooled it to 1400 K in 9 ps and then to 100 K, and relaxed it. r²SCAN in our DFT code at 500 eV (PAW, Γ point, dipole correction) then relaxed it for up to 12 steps, towards 0.12 eV/Å. Atoms tagged 0 stayed where the potentials put them, and those tagged 2 moved as one body. The undoped stacks' and crystalline oxides' values were calculated beforehand in our DFT code, with the same PAW files. A threshold shift is the vacuum step of a blank, which is the same stack with a layer of HfO₂, less this stack's. The learned potential is poor for open 4f shells, so it melted La in place of Pr, and only the DFT relaxation tells the two apart. There Pr is trivalent, with its 4f electrons held in the core, so their levels are left out of the gap.", "check_against_measurements": "This method missed its check: for six elements, differences between mean shifts were 0.32 V off, where 0.25 was allowed and predicting no change gives 0.44. That supports a large change's direction, and not its size. The other quantities are unchecked. No measured shift was compared for Pr.", "limits": "There is no silicon channel, gate metal or fixed charge, and the layer was put at the interface by hand. The potentials have no explicit long-range electrostatics. PET-MAD's energies favour large dipoles more than r²SCAN's do, so it probably exaggerates differences between layers. The slab's free faces can set its gap. The melt's height is fixed by an assumed volume for each oxide, which the added thickness mostly repeats.", "note": "This is one small glass. Its step scatters from glass to glass by 0.6 to 1.2 V, depending on the layer, so only the mean of many is a prediction. A state's shares are as our DFT code divides it among the atoms, and another division would give other shares.", "caution": "Some of these results are doubtful; see the notes after them.", "zero_of_the_shifts": "The blank only adds HfO₂ to HfO₂, which should shift nothing, yet its vacuum step lies 0.26 ± 0.05 V from that of the stack with no layer, for an unknown cause. So the zero of these shifts is unsure by about that much, and those from the blank were mostly more negative than the measured ones.", "threshold_shift_of_all_cells_V": {"mean": -0.412, "standard_error": 0.072, "cells": 128, "mean_from_the_stack_with_no_layer": -0.147}, "r2SCAN": {"vacuum_step_hafnia_less_silica_eV": -2.554, "slab_gap_eV": 3.471, "highest_filled_state_shares": {"Si": 0.01, "O": 0.94, "Hf": 0.0, "Pr": 0.0, "Mg": 0.05}, "lowest_empty_state_shares": {"Si": 0.0, "O": 0.39, "Hf": 0.61, "Pr": 0.0, "Mg": 0.0}, "threshold_shift_V": 0.759, "largest_force_left_eV_per_angstrom": 0.084, "dopants": {"Mg": {"effective_coordination_number": 3.61, "oxygen_bond_angstrom": 1.972, "share_of_its_oxygens_on_Si": 0.81, "share_of_its_oxygens_on_Hf": 0.25}, "Pr": {"effective_coordination_number": 4.87, "oxygen_bond_angstrom": 2.411, "share_of_its_oxygens_on_Si": 1.0, "share_of_its_oxygens_on_Hf": 0.22}}, "Si_O_Si_bridges": 38, "oxygens_on_one_Si": 20, "O_O_bonds": 0}, "structure_from_the_learned_potentials": {"cell_angstrom": [10.5, 10.5, 28.0], "elements": "Si O O Si O O Si O O O O O O O O O O O Si Si O Si O O O O Si Si O O Si O O Si Si O Si O Si Si O O O O Si Si O O O O O O O Si Si O O O Si Si Si O O Si O O O Si O O O Si O O O O Hf O O O O Hf O O O O Hf O O O O O O Hf O Hf O O Hf O O O O Hf Hf Hf Hf Hf O Hf Hf Hf Hf O Hf Hf Hf O Hf O O O O Hf O Hf O O O O O O O O O O Hf O O Hf O Hf O O Pr O O Mg O O O Mg O Mg Mg O Pr O Mg Mg O", "tags": "00100110100011011001000010011011101100100111100001101101110010010111010111121121111211222212122221221222112121112122112211122111221212221122211211111111111111111", "positions_angstrom": [[9.808, 4.388, 5.837], [6.827, 3.411, 7.631], [9.304, 7.703, 14.435], [0.954, 9.727, 6.284], [6.502, 7.398, 5.289], [4.923, 6.707, 9.686], [3.056, 4.51, 9.023], [2.878, 5.903, 8.193], [8.622, 7.584, 9.608], [0.759, 0.532, 5.299], [5.803, 4.938, 5.841], [9.678, 7.114, 7.292], [0.818, 6.17, 13.925], [5.851, 9.262, 15.368], [9.866, 4.404, 7.452], [3.165, 8.415, 9.022], [9.385, 1.743, 11.742], [4.779, 7.23, 7.126], [6.358, 0.833, 6.273], [8.781, 0.324, 11.125], [8.28, 4.0, 5.443], [10.03, 7.358, 5.729], [0.396, 3.266, 5.344], [7.738, 0.859, 7.171], [6.139, 4.435, 10.047], [0.888, 8.255, 5.603], [6.811, 3.658, 6.034], [10.119, 7.278, 10.193], [2.497, 9.887, 11.089], [4.859, 0.7, 6.989], [0.09, 4.389, 8.878], [3.531, 4.719, 10.627], [7.956, 8.451, 17.253], [3.263, 0.778, 7.423], [5.836, 3.296, 8.912], [0.132, 5.834, 9.6], [3.914, 7.117, 8.469], [10.159, 9.804, 7.307], [4.436, 8.384, 15.423], [6.037, 6.415, 6.484], [4.265, 3.652, 8.45], [10.076, 7.06, 11.758], [6.005, 1.862, 9.516], [9.848, 3.425, 9.936], [5.108, 5.485, 10.75], [0.844, 1.93, 6.149], [7.196, 6.24, 7.642], [6.655, 10.052, 5.292], [10.175, 5.834, 5.163], [3.703, 1.677, 11.476], [1.174, 1.496, 10.472], [2.39, 1.992, 6.712], [0.678, 8.426, 9.756], [2.664, 0.9, 10.513], [7.415, 8.677, 5.686], [9.516, 9.696, 12.06], [1.619, 3.816, 8.864], [3.234, 0.86, 9.017], [9.21, 0.554, 7.818], [8.287, 7.394, 8.061], [0.118, 2.55, 11.082], [6.299, 2.237, 5.428], [8.869, 8.301, 5.041], [2.212, 8.457, 10.334], [10.222, 1.77, 7.349], [6.952, 1.609, 14.755], [7.223, 0.184, 11.666], [8.155, 1.31, 15.783], [7.6, 8.695, 7.328], [9.005, 0.367, 9.468], [2.43, 9.941, 6.953], [9.761, 6.134, 14.429], [7.586, 0.641, 17.213], [9.692, 8.053, 19.003], [6.056, 5.572, 19.301], [6.203, 9.07, 22.947], [6.016, 4.448, 17.466], [4.427, 0.247, 17.344], [2.704, 9.073, 22.949], [9.603, 2.808, 18.913], [1.117, 5.563, 17.379], [9.755, 9.478, 17.463], [9.49, 5.332, 15.794], [4.449, 6.668, 20.945], [8.786, 2.748, 16.239], [6.28, 4.357, 15.45], [4.447, 2.67, 22.521], [9.701, 6.631, 22.906], [0.951, 9.392, 21.136], [2.701, 3.818, 22.959], [7.876, 5.274, 17.638], [6.198, 1.377, 22.892], [6.317, 2.83, 18.7], [2.701, 0.007, 21.416], [0.943, 1.422, 20.936], [6.203, 0.008, 21.419], [4.447, 1.417, 20.935], [9.114, 0.034, 15.392], [9.702, 0.012, 21.422], [9.703, 9.075, 22.954], [9.802, 5.541, 19.25], [4.452, 9.39, 21.13], [7.951, 1.421, 20.94], [4.453, 7.924, 22.526], [0.968, 1.67, 18.778], [7.953, 1.688, 18.943], [0.948, 2.67, 22.526], [2.711, 4.251, 17.717], [6.196, 3.818, 22.949], [0.947, 6.963, 18.813], [7.947, 6.922, 18.821], [9.892, 4.366, 17.501], [7.954, 7.924, 22.526], [6.171, 8.065, 18.992], [6.199, 5.258, 21.425], [2.7, 5.259, 21.432], [4.417, 6.926, 18.86], [1.049, 3.088, 17.282], [0.952, 7.926, 22.531], [9.699, 1.379, 22.897], [0.862, 8.322, 17.15], [2.68, 0.309, 19.223], [2.76, 2.811, 19.119], [9.701, 5.261, 21.432], [7.954, 6.67, 20.944], [2.604, 9.546, 17.433], [9.625, 0.245, 19.143], [6.207, 0.287, 19.287], [7.952, 4.144, 21.139], [7.955, 9.393, 21.134], [4.33, 5.564, 17.341], [2.701, 6.631, 22.902], [3.013, 9.213, 15.372], [2.697, 1.376, 22.887], [0.95, 4.145, 21.144], [6.204, 6.628, 22.897], [6.161, 9.504, 17.531], [0.964, 0.317, 17.283], [4.446, 4.141, 21.134], [7.949, 2.672, 22.526], [9.698, 3.821, 22.958], [4.455, 1.634, 18.767], [2.69, 8.103, 18.932], [0.947, 6.672, 20.948], [1.062, 8.339, 13.228], [5.485, 5.814, 12.22], [8.993, 5.092, 13.412], [0.113, 5.252, 12.222], [2.732, 5.54, 19.335], [4.091, 3.586, 13.824], [1.001, 3.54, 12.022], [3.042, 3.422, 12.249], [4.365, 3.003, 17.07], [5.192, 2.67, 15.08], [4.98, 5.335, 13.992], [2.325, 7.431, 11.55], [7.816, 9.304, 13.724], [4.478, 8.199, 17.129], [8.115, 4.066, 14.834], [5.653, 1.22, 11.179], [4.472, 7.06, 14.608]]}, "structure_after_r2SCAN": {"cell_angstrom": [10.5, 10.5, 28.0], "elements": "Si O O Si O O Si O O O O O O O O O O O Si Si O Si O O O O Si Si O O Si O O Si Si O Si O Si Si O O O O Si Si O O O O O O O Si Si O O O Si Si Si O O Si O O O Si O O O Si O O O O Hf O O O O Hf O O O O Hf O O O O O O Hf O Hf O O Hf O O O O Hf Hf Hf Hf Hf O Hf Hf Hf Hf O Hf Hf Hf O Hf O O O O Hf O Hf O O O O O O O O O O Hf O O Hf O Hf O O Pr O O Mg O O O Mg O Mg Mg O Pr O Mg Mg O", "tags": "00100110100011011001000010011011101100100111100001101101110010010111010111121121111211222212122221221222112121112122112211122111221212221122211211111111111111111", "positions_angstrom": [[9.808, 4.388, 5.837], [6.827, 3.411, 7.631], [8.988, 7.871, 14.267], [0.954, 9.727, 6.284], [6.502, 7.398, 5.289], [4.914, 6.694, 9.692], [3.034, 4.501, 8.989], [2.878, 5.903, 8.193], [8.603, 7.561, 9.613], [0.759, 0.532, 5.299], [5.803, 4.938, 5.841], [9.678, 7.114, 7.292], [0.371, 6.09, 14.052], [5.105, 9.484, 15.072], [9.866, 4.404, 7.452], [3.154, 8.405, 9.033], [9.214, 1.714, 11.691], [4.779, 7.23, 7.126], [6.358, 0.833, 6.273], [8.643, 0.294, 11.066], [8.28, 4.0, 5.443], [10.03, 7.358, 5.729], [0.396, 3.266, 5.344], [7.738, 0.859, 7.171], [6.093, 4.418, 10.113], [0.888, 8.255, 5.603], [6.811, 3.658, 6.034], [10.1, 7.236, 10.186], [2.436, 9.874, 11.077], [4.859, 0.7, 6.989], [0.062, 4.354, 8.874], [3.472, 4.721, 10.595], [7.169, 8.794, 16.97], [3.263, 0.778, 7.423], [5.835, 3.307, 8.919], [0.082, 5.783, 9.611], [3.914, 7.117, 8.469], [10.159, 9.804, 7.307], [3.648, 8.726, 15.144], [6.037, 6.415, 6.484], [4.265, 3.652, 8.45], [10.049, 7.014, 11.749], [5.98, 1.869, 9.513], [9.744, 3.344, 9.826], [5.035, 5.476, 10.765], [0.844, 1.93, 6.149], [7.196, 6.24, 7.642], [6.655, 10.052, 5.292], [10.175, 5.834, 5.163], [3.568, 1.71, 11.478], [1.068, 1.466, 10.484], [2.39, 1.992, 6.712], [0.65, 8.39, 9.749], [2.566, 0.885, 10.502], [7.415, 8.677, 5.686], [9.308, 9.659, 12.027], [1.598, 3.794, 8.877], [3.182, 0.873, 9.023], [9.21, 0.554, 7.818], [8.287, 7.394, 8.061], [-0.053, 2.498, 11.018], [6.299, 2.237, 5.428], [8.869, 8.301, 5.041], [2.179, 8.432, 10.332], [10.222, 1.77, 7.349], [6.231, 2.044, 14.411], [7.061, 0.176, 11.573], [7.332, 1.65, 15.514], [7.6, 8.695, 7.328], [8.958, 0.333, 9.445], [2.43, 9.941, 6.953], [9.267, 6.27, 14.286], [6.626, 1.02, 16.888], [8.903, 8.393, 18.718], [5.204, 5.917, 19.043], [5.372, 9.43, 22.668], [5.209, 4.781, 17.243], [3.626, 0.562, 17.078], [1.873, 9.433, 22.669], [8.793, 3.137, 18.702], [0.286, 5.887, 17.119], [8.994, 9.797, 17.174], [8.61, 5.634, 15.607], [3.618, 7.028, 20.665], [7.958, 3.056, 16.071], [5.532, 4.731, 15.266], [3.616, 3.03, 22.241], [8.87, 6.992, 22.626], [0.12, 9.752, 20.856], [1.87, 4.178, 22.679], [7.06, 5.605, 17.464], [5.367, 1.737, 22.612], [5.504, 3.171, 18.486], [1.87, 0.367, 21.136], [0.112, 1.782, 20.656], [5.372, 0.368, 21.139], [3.616, 1.777, 20.656], [8.32, 0.365, 15.221], [8.871, 0.372, 21.142], [8.872, 9.435, 22.674], [8.995, 5.9, 19.003], [3.621, 9.75, 20.85], [7.12, 1.781, 20.66], [3.622, 8.284, 22.246], [0.148, 2.019, 18.497], [7.135, 2.013, 18.639], [0.117, 3.03, 22.246], [1.888, 4.581, 17.411], [5.365, 4.179, 22.669], [0.154, 7.293, 18.537], [7.148, 7.285, 18.552], [9.06, 4.686, 17.281], [7.123, 8.284, 22.247], [5.356, 8.4, 18.703], [5.368, 5.618, 21.145], [1.869, 5.619, 21.152], [3.6, 7.255, 18.577], [0.222, 3.414, 17.012], [0.121, 8.286, 22.251], [8.868, 1.739, 22.617], [0.104, 8.646, 16.882], [1.865, 0.656, 18.949], [1.944, 3.155, 18.824], [8.87, 5.622, 21.152], [7.123, 7.03, 20.664], [1.811, 9.893, 17.181], [8.78, 0.576, 18.83], [5.4, 0.617, 19.014], [7.121, 4.504, 20.859], [7.124, 9.753, 20.854], [3.514, 5.894, 17.055], [1.87, 6.991, 22.622], [2.248, 9.6, 15.098], [1.866, 1.737, 22.607], [0.119, 4.505, 20.864], [5.373, 6.988, 22.617], [5.364, 9.819, 17.232], [0.168, 0.649, 17.018], [3.615, 4.501, 20.854], [7.118, 3.032, 22.246], [8.867, 4.181, 22.678], [3.656, 1.969, 18.488], [1.9, 8.453, 18.674], [0.116, 7.033, 20.668], [0.976, 8.203, 13.242], [5.317, 5.836, 12.267], [8.548, 5.232, 13.223], [-0.2, 5.168, 12.283], [1.908, 5.877, 19.047], [3.349, 3.961, 13.735], [0.738, 3.53, 11.976], [2.723, 3.462, 12.062], [3.586, 3.319, 16.825], [4.469, 3.006, 14.88], [4.208, 5.689, 13.822], [2.309, 7.39, 11.523], [7.493, 9.384, 13.528], [3.666, 8.509, 16.828], [7.326, 4.383, 14.523], [5.508, 1.267, 11.161], [3.423, 7.431, 14.272]]}, "notes_on_the_results": {"known_limit": "Where our DFT code holds a lanthanide's 4f shell in the core, it uses pslibrary's PAW files with an added f projector. That projector was set by agreement with VASP, so a repeat in VASP isn't wholly independent. "}, "run_times": ["melt and quench of 2 cells with the learned potential PET-MAD, 64 runs (161 atoms): 2,188 to 4,863 s each on 4 vCPUs (AMD EPYC, Intel Xeon).", "r²SCAN relaxation in our DFT code, 128 runs (161 atoms): 121 to 919 s each on 16 vCPUs (AMD EPYC, Intel Xeon).", "HSE06 single point in our DFT code, 4 runs (161 atoms): 596 to 662 s each on 16 vCPUs (AMD EPYC)."]}